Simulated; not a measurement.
{"film": "amorphous In–Zn oxide (In:Zn = 1:3)", "defect": "one added H", "method": "Plane-wave PAW DFT in VASP 6.6.1, with the potentials In_d, Ga_d_GW, Zn, O and H, at 450 eV, in a periodic amorphous cell of about 72 metal atoms, made self-consistent at the one k-point (¼, ¼, ¼). Each run begins with a rough one in PBEsol, which in a charged cell gives a BRMIX warning, as it starts from neutral atoms. Every run is a single point at a structure that r²SCAN relaxed in our DFT code, in a cell that a learned potential had quenched. A defect's structure is a minimum from a search about one site. It needn't be the lowest there, nor its charge the stable one. The cell has one defect for about 100 O, and a uniform background cancels any charge. Its O are matched to the perfect film's by the least movement, which also names any vacant site, and a distance from the defect is from the nearest of that site and its H. r²SCAN and LAK are meta-GGAs, and HSE06 is a screened hybrid. A shift is a core electron's binding energy, as XPS sees it, less its element's mean in the perfect cell. An initial-state shift has no hole, and is that of the depth of r²SCAN's 1s level, for the metals too. A shift with the hole comes from the cost in total energy of taking an electron from one atom's O 1s, In 3d, Ga 2p or Zn 2p shell and out of the cell, while the valence electrons relax, without spin, and the atoms and the other core electrons are held. That cost less the 1s level's depth is set against its mean over eight O, or two atoms of that metal, drawn at random from the perfect cell, and the difference is added to the initial-state shift. A defect's cell is aligned with the perfect one on the levels of the half of the atoms that lie furthest from the defect. The atoms described are any hydroxyl's O, the nearest metal to any H on metal and, where electrons are trapped, the nearby metal or pair of metals whose spheres gain most s electrons in r²SCAN. Beside an H, those must also match the metals that hold the electrons in our DFT code. If that leaves no O or no metal, the most changed one is added, which is that within 4 Å whose 1s level the defect moves most, up or down. In, Ga and Zn count as bonded to O within 2.65, 2.35 and 2.5 Å, and to H within 2.45, 2.2 and 2.25, and H to O within 1.3.", "film's_making": "The film is modelled by 7 cubic, periodic and stoichiometric cells of 153 atoms, with no surface and no hydrogen of their own. A learned potential cooled each from a melt, at 30 K/ps from 1,900 to 700 K, at no pressure. Most compositions were cooled more slowly, but those like this one then tend to crystallise. 3 more of this film's cells were dropped for beginning to crystallise. r²SCAN relaxed the cells to zero pressure, though a cube keeps a shear stress of about 1 GPa, and aged them: it put a vacancy (neutral, and +2) or a proton at each O, or a hydride beside each metal atom, relaxed, undid that and relaxed again, and kept any form that was over 0.04 eV lower with no O–O or metal–metal bond. A wider search can still find lower ones. A sputtered or ALD film isn't made so, and its structure may differ.", "known_errors": "An initial-state shift can have the wrong sign beside a defect: in our first 450 or so defects, r²SCAN's hole added 0.4 to 1.0 eV at a hydroxyl, and took 0.3 to 1.0 eV from a metal with trapped electrons, 0.2 ± 0.1 from a hydride's metal and 0.1 ± 0.2 from an O beside a vacancy. Beside a charged defect that was alone, with no free carriers, the shifts would be roughly 0.2 eV higher for each positive charge and lower for each negative one, which can be 100% of them, and that isn't added. The few drawn atoms leave the zero of the shifts with a hole unsure by about 0.04 eV, or 8% of a shift of 0.5 eV. In five defects' cells, a cutoff of 600 eV or four k-points moved r²SCAN's shifts by at most 0.01 eV, or 2% of their mean size. Between gases, such shifts were within about 5% of those of PySCF with all electrons, though each metal had only two or three gases. No larger cell was tried, and no second code has repeated a film.", "lab_check": "Against hydroxyls' measured O 1s shifts in eight crystalline hydroxides and oxyhydroxides, r²SCAN's were 14% (0.16 eV) off on average, mostly too small, which passes our bar of 25%. LAK's and HSE06's were 12% off. In amorphous InGaZnO₄, ZnGa₂O₄ and ZnAl₂O₄, seven separations of O 1s from a metal's line, less the same in that metal's own oxide, were 92% (0.23 eV) off in r²SCAN, which misses that bar, though the sources themselves scatter by 0.1 to 0.3 eV. The shifts of metal–metal bonds in GaSe and InSe had the right sign and were 33% too small, but are too few for a test. No shift at a vacancy or a hydride was checked.", "series": "XPS shifts: added H atoms in amorphous In–Zn oxide (In:Zn = 1:3)", "cell": {"name": "cell 7, site 129", "atoms_with_no_defect": "In18 Zn54 O81", "side_Å": 12.42, "film's_density_g/cm³": 6.03}, "charge": "+1", "hydrogen_is": "a hydroxyl", "atoms_within_4_Å_of_the_defect_or_described_below,_by_their_numbers_in_this_cell,_xyz_in_Å": "H 153: 0.00 0.00 0.00; O 142: 0.17 -0.32 -0.90; O 129: 0.65 0.89 1.70; Zn 32: -0.81 -0.51 1.95; Zn 59: 1.36 1.22 -1.39; O 145: -0.22 -2.23 1.10; Zn 23: 0.73 -2.25 -0.81; Zn 31: -1.39 -0.86 -2.09; Zn 36: 2.36 -0.11 1.40; O 126: 0.41 2.80 -0.69; O 116: -2.54 0.19 1.43; O 95: 2.90 0.67 -0.38; Zn 28: -1.29 2.58 -1.55; O 137: -1.69 0.97 -2.63; In 8: 0.48 3.02 1.41; O 133: -2.70 -2.03 -1.15; Zn 47: -1.71 -3.24 0.04; O 76: -0.22 -2.05 -3.05; O 104: 2.64 -2.37 -1.06; Zn 44: -3.63 -0.96 0.15; O 91: -1.73 3.04 1.68; O 79: 2.47 -1.75 2.45; Zn 57: 0.47 1.23 3.71; O 120: -0.42 -0.63 3.86; O 84: 1.69 1.58 -3.19", "atoms": [{"line": "O 1s of atom 142", "is": "a hydroxyl's O", "neighbours_(and_how_many_O_each_metal_has)": "Zn at 2.01 Å (4 O), Zn at 2.01 Å (5 O), Zn at 2.04 Å (4 O); H at 0.971 Å", "from_the_defect_Å": 0.97, "in_the_perfect_film": "Zn at 1.94 Å (4 O), Zn at 1.95 Å (5 O), Zn at 1.96 Å (4 O), Zn at 2.04 Å (4 O)", "moved_from_there_Å": 0.26, "initial-state_shift_in_r²SCAN_eV": 0.9, "of_which_the_change_from_the_perfect_film_eV": 1.27, "shift_with_the_hole_eV": {"r²SCAN": 1.73, "LAK": 1.85, "HSE06": 1.75}}, {"line": "Zn 2p of atom 32", "is": "the most changed metal within 4 Å", "neighbours": "O at 1.95, 1.95, 2.01 and 2.04 Å; nearest metal Zn at 2.78 Å", "from_the_defect_Å": 2.17, "in_the_perfect_film": "O at 1.96, 1.97, 2.02 and 2.04 Å; nearest metal Zn at 3.02 Å", "moved_from_there_Å": 0.78, "initial-state_shift_in_r²SCAN_eV": -0.02, "of_which_the_change_from_the_perfect_film_eV": 0.36, "shift_with_the_hole_eV": {"r²SCAN": -0.05, "LAK": -0.1, "HSE06": -0.08}}], "other_atoms_within_4_Å": {"columns": "the atom (and its neighbours), its distance from the defect in Å, its initial-state shift in r²SCAN, and the change in that from the perfect film, in eV", "rows": ["O 129 (InZn3) 2.02 -0.01 0.23", "Zn 59 (4 O) 2.30 -0.45 0.21", "O 145 (Zn5) 2.49 0.12 0.17", "Zn 23 (5 O) 2.50 0.53 0.18", "Zn 31 (4 O) 2.66 0.25 0.33", "Zn 36 (4 O) 2.74 0.05 -0.19", "O 126 (InZn3) 2.92 0.32 0.17", "O 116 (In2Zn2) 2.92 0.16 -0.07", "O 95 (Zn4) 3.00 0.00 0.08", "Zn 28 (4 O) 3.27 0.21 0.03", "O 137 (InZn3) 3.27 0.48 0.04", "In 8 (6 O) 3.37 0.04 0.04", "O 133 (InZn3) 3.57 0.58 0.07", "Zn 47 (4 O) 3.66 0.18 0.06", "O 76 (InZn3) 3.68 -0.16 0.08", "O 104 (Zn4) 3.70 0.63 0.03", "Zn 44 (4 O) 3.76 0.11 -0.10", "O 91 (In2Zn2) 3.88 -0.05 0.01", "O 79 (InZn3) 3.89 -0.08 -0.29", "Zn 57 (5 O) 3.93 -0.28 0.14", "O 120 (InZn3, was InZn2) 3.93 -0.43 0.17", "O 84 (Zn3) 3.95 -0.39 0.07"]}, "initial-state_shifts_in_r²SCAN_of_the_cell's_80_O_other_than_a_hydroxyl's": {"mean_change_from_the_perfect_film_of_the_13_within_4_Å_eV": 0.06, "greatest_eV": {"here": 0.63, "at_the_same_sites_in_the_perfect_film": 0.6}, "number_over_+0.8_eV": {"here": 0, "at_the_same_sites_in_the_perfect_film": 0}}, "rough_addition_to_the_shifts_beside_the_defect_if_it_were_alone,_with_no_background_or_free_carriers,_as_a_point_charge_in_the_film's_calculated_static_permittivity_eV": 0.2, "mean_seconds_for_one_hole_on_16_vCPUs,_with_the_last_two_starting_from_r²SCAN's_orbitals": {"the start in PBEsol": 188, "r²SCAN": 356, "LAK": 556, "HSE06": 2228}, "run_times": ["r²SCAN ground state, with core levels and field gradients, in VASP, 2 runs (153 to 154 atoms): 349 to 355 s each on 16 vCPUs (Intel Xeon).", "single points with a core hole in r²SCAN, then LAK, then HSE06, in VASP, 2 runs (154 atoms): 3,216 to 3,443 s each on 16 vCPUs (AMD EPYC, Intel Xeon).", "LAK ground state, with core levels and field gradients, in VASP (154 atoms): 659 s on 16 vCPUs (AMD EPYC).", "HSE06 ground state, with core levels and field gradients, in VASP (154 atoms): 2,472 s on 16 vCPUs (Intel Xeon)."]}